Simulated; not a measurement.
{"formula": "Mg4Zn3", "space_group": "I4/mmm", "property": "Bader charges", "method": {"name": "r²SCAN, with Bader's analysis of the density", "program": "our DFT code", "known_error": "In our tests on over 100 crystals, our DFT code's and VASP's mean charges of an element differed by 0.01 e in the median, and by about 0.3 e at most, in perchlorates, where our DFT code's match a calculation with all the electrons."}, "notes": ["Sites are numbered by element in the order of the structure's list, and are given only where an element's atoms differ by 0.05 e or more.", "A Bader charge is not an oxidation state: in a salt it's usually smaller, and in an alloy it also counts how the atoms share the space.", "Our own script averages the atoms' charges, and gives any maximum of the density on a bond between two like atoms of a non-metal or metalloid to those atoms.", "Electrons between the atoms, as in an electride, count as an atom's unless the density has a maximum there."], "caution": "The crystal's structure or ground state is in some doubt; see the notes after the results.", "values": {"mean_charges_e": {"Mg": 0.98, "Zn": -1.3}, "charges_of_unlike_sites_e": {"Mg1": 0.87, "Mg2": 1.09, "Zn1": -1.98, "Zn2": -0.96}, "mean_basin_volumes_Å3": {"Mg": 12.3, "Zn": 26.6}}, "structure": {"cell": {"a": 3.108, "c": 26.715}, "sites": [["Mg", "4e", 0, 0, 0.1544], ["Mg", "4e", 0, 0, 0.4335], ["Zn", "2a", 0, 0, 0], ["Zn", "4e", 0, 0, 0.2771]], "relaxed_in": "r²SCAN", "starting_structure": "a calculated one from the Alexandria database"}, "ground_state": {"method": "r²SCAN", "program": "our DFT code", "energy_above_hull_meV_per_atom": 82, "magnetic_order": "none"}, "notes_on_the_results": {"notes": ["The remaining notes are on the crystal's structure and ground state.", "Another structure of this formula, one from Alexandria in space group P6/mmm, lies 49 meV per atom below the crystal."]}, "run_times": {"this_property": ["Our DFT code, r²SCAN single point with Bader charges (7 atoms, 676 k-points): 27 s on 4 vCPUs (Intel Xeon)."]}}